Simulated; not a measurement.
{"formula": "WS2", "space_group": "P6_3/mmc", "property": "self-trapping of a carrier as a small polaron", "of": {"carrier": "hole"}, "method": {"name": "r²SCAN+rVV10 supercell at one k-point, searched from several distortions in PBEsol, with the carrier's self-interaction avoided by taking its energy from an orbital of the distorted, neutral cell and its forces from a run with a twentieth of it", "program": "VASP 6.6.1, with our DFT code for the permittivities", "known_error": "In 34 cases in oxides and halides, of which only three were free holes, it agreed with measurement on whether a carrier traps itself."}, "notes": ["A starting distortion around a single atom was calculated for W and S.", "The values leave out spin–orbit coupling.", "The remaining notes are on the crystal's structure and ground state.", "A crystal with this formula and space group has been made, but this one began from another, predicted structure, and needn't have the same arrangement of atoms.", "The gap in r²SCAN+rVV10 is typically 20 to 30% too narrow, by our tests."], "values": {"trapping_energy_eV": 0.0}, "structure": {"cell": {"a": 3.173, "c": 12.623}, "sites": [["W", "2b", 0, 0, 0.25], ["S", "4f", "1/3", "2/3", 0.1263]], "relaxed_in": "r²SCAN+rVV10", "starting_structure": "a calculated one from the Open Quantum Materials Database"}, "ground_state": {"method": "r²SCAN+rVV10", "program": "our DFT code", "energy_above_hull_meV_per_atom": 6, "magnetic_order": "none"}, "notes_on_the_results": {"notes": ["The supercell has 54 atoms, and its images lie 9.5 Å apart. In that cell, at one mean-value k-point, away from Γ, VASP relaxed five starting distortions with PBEsol, in which none bound the hole, and then the likeliest of them with r²SCAN+rVV10. In r²SCAN+rVV10, at that k-point, the undistorted cell's highest filled orbital is 75% on W and 25% on S, counting only what lies within spheres about the atoms.", "No self-trapped hole was found. From the likeliest starting structure it spread too far to count as localised in both functionals, even when the forces that it exerts on the atoms were artificially increased. So the trapping energy is given as 0. A large polaron, wider than the cell, isn't ruled out.", "The remaining notes are on the crystal's structure and ground state.", "The crystal lies 6 meV per atom above another structure of this formula, a measured one (COD 9012191) in space group P6_3/mmc too but with its atoms arranged differently."]}, "run_times": {"this_property": ["Our DFT code, r²SCAN single point, 2 runs (6 atoms): 3 s (98 k-points) and 4 s (432 k-points) on 4 vCPUs (AMD EPYC).", "Our DFT code, r²SCAN single point with band energies, 3 runs (6 atoms, 98 k-points): from 3 s (bands at 14 k-points) to 6 s (bands at 79 k-points) on 4 vCPUs (AMD EPYC), summing to 13 s.", "Our DFT code, r²SCAN DFPT Γ-point phonons, permittivity and Born charges with their ground state (6 atoms, 243 k-points, further k-points of its own for the field's response): 17 s on 16 vCPUs (AMD EPYC)."]}}